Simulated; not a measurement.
{"material": "amorphous Al₀.₉Sc₀.₁O₁.₅ on GaN", "family": "amorphous insulators on GaN and silicon carbide", "design": {"channel": "GaN", "host": "Al", "guest": "Sc", "share": 0.1, "nitrogen": 0}, "what": "one periodic stack of amorphous Al₀.₉Sc₀.₁O₁.₅ and GaN(0001), with two interfaces", "formula": "Al45Ga120Sc5H18N120O84", "method": "Quenched from the melt with the learned potential PET-MAD, and partly relaxed in r²SCAN with the channel's inner planes held. The barriers use this stack's line-up, HSE06 edges for the channel, and dielectric-dependent PBE0 edges for the vibrating glass. The channel is two mirrored halves, whose backs are capped with hydrogen and face each other across a gap.", "check_against_measurements": {"summary": "Barriers for holes were compared with 18 photoemission values from three groups, mostly of simple oxides on GaN. A change of insulator within one group's values was 0.63 eV off, against 1.03 eV for predicting no change, but among the metal oxides alone it was hardly better than predicting no change. Barriers for electrons failed the same check (1.6 eV off, no better than no change), and oxynitrides, the interface's own dipole and the other properties are unchecked.", "properties": {"barrier for holes": {"bar": "missed, with an error in a change of 0.63 eV, where 0.5 was allowed and predicting no change gives 1.03", "least_change_taken_as_resolved": "0.65 eV"}}, "failed": {"barrier for electrons": "an error in a change of 1.63 eV, against a bar of 0.50 and 1.60 for predicting no change"}}, "known_limit": "Against 12 measured cases on GaN and SiC, ten of this method's conduction edges were within about 0.8 eV, as often high as low. MgO's was about 3 eV too low, and that of an oxide of Al and Ti 1.5 eV too high. So a change in the barrier for electrons between insulators was no better than predicting none.", "caveats": ["By our own rule, a cell is partly crystallised if its cations' strongest Bragg peak is over half a perfect crystal's. Glassy ones have 0.15 to 0.4 of it, and some lie between.", "The hybrid's gaps of these glasses can miss those of real films by about 2 eV either way. Silica's is 9.9 eV against a measured 8.9 (Afanas'ev and Stesmans, 2000), and MgO's barriers on GaN are 2.3 eV for holes and 0.1 for electrons, against a measured 1.2 and 2.8 (Supardan and colleagues, 2019)."], "against_photoemission": "This very pair wasn't compared. In the check's Al₂O₃ on GaN, the insulator's conduction edge over the channel's valence edge is 0.13 eV above the median of 3 series of measurements (whose values span 0.8 eV), and the barrier for holes is within 0.1 eV of the median of 2 series of measurements (whose values span 0.8 eV). This design may miss by another amount.", "quench_ps": 13.8, "partly_crystallised": false, "strongest_bragg_peak_of_the_cations": 0.276, "barriers_ev": {"electrons": 2.59, "holes": 1.255}, "r2scan_gap_at_one_k_point_ev": 1.299, "largest_force_left_ev_angstrom": 0.083, "structure_from_learned_potential": {"lattice_angstrom": [[9.567, 5.524, 0.0], [-9.567, 5.524, 0.0], [0.0, 0.0, 45.575]], "sites_fractional": [["Ga", 0.9937, 0.4929, 0.6151], ["Ga", 0.1677, 0.83, 0.6158], ["Ga", 0.0001, 0.9938, 0.6149], ["Ga", 0.1577, 0.3242, 0.6139], ["Ga", 0.3297, 0.6635, 0.6158], ["Ga", 0.3304, 0.164, 0.6159], ["Ga", 0.4955, 0.4948, 0.6172], ["Ga", 0.6645, 0.8281, 0.6136], ["Ga", 0.5, 0.9973, 0.616], ["Ga", 0.6632, 0.3305, 0.6143], ["Ga", 0.8347, 0.6631, 0.6137], ["Ga", 0.825, 0.1579, 0.6129], ["N", 0.1618, 0.6602, 0.6022], ["N", 0.3336, 0.9979, 0.6023], ["N", 0.1646, 0.1614, 0.6008], ["N", 0.3276, 0.4941, 0.6025], ["N", 0.4972, 0.8306, 0.6009], ["N", 0.4957, 0.3311, 0.6017], ["N", 0.6646, 0.6602, 0.602], ["N", 0.8334, 0.994, 0.6012], ["N", 0.6613, 0.1633, 0.6005], ["N", 0.8308, 0.4956, 0.6005], ["N", 0.0011, 0.8292, 0.6007], ["N", 0.9935, 0.3279, 0.6006], ["Ga", 0.1661, 0.666, 0.5589], ["Ga", 0.3338, 0.0001, 0.559], ["Ga", 0.1668, 0.1659, 0.5583], ["Ga", 0.3331, 0.4994, 0.5591], ["Ga", 0.4993, 0.8333, 0.5584], ["Ga", 0.4994, 0.3334, 0.5588], ["Ga", 0.6661, 0.6652, 0.5587], ["Ga", 0.834, 0.9992, 0.5582], ["Ga", 0.6654, 0.1662, 0.5581], ["Ga", 0.8333, 0.4994, 0.5581], ["Ga", 0.0006, 0.833, 0.5583], ["Ga", 0.9995, 0.3333, 0.5581], ["N", 0.0, 0.5, 0.5446], ["N", 0.1667, 0.8333, 0.5446], ["N", 0.0, 0.0, 0.5446], ["N", 0.1667, 0.3333, 0.5446], ["N", 0.3333, 0.6667, 0.5446], ["N", 0.3333, 0.1667, 0.5446], ["N", 0.5, 0.5, 0.5446], ["N", 0.6667, 0.8333, 0.5446], ["N", 0.5, 0.0, 0.5446], ["N", 0.6667, 0.3333, 0.5446], ["N", 0.8333, 0.6667, 0.5446], ["N", 0.8333, 0.1667, 0.5446], ["Ga", 0.0, 0.5, 0.5017], ["Ga", 0.1667, 0.8333, 0.5017], ["Ga", 0.0, 0.0, 0.5017], ["Ga", 0.1667, 0.3333, 0.5017], ["Ga", 0.3333, 0.6667, 0.5017], ["Ga", 0.3333, 0.1667, 0.5017], ["Ga", 0.5, 0.5, 0.5017], ["Ga", 0.6667, 0.8333, 0.5017], ["Ga", 0.5, 0.0, 0.5017], ["Ga", 0.6667, 0.3333, 0.5017], ["Ga", 0.8333, 0.6667, 0.5017], ["Ga", 0.8333, 0.1667, 0.5017], ["N", 0.1667, 0.6667, 0.4876], ["N", 0.3333, 1.0, 0.4876], ["N", 0.1667, 0.1667, 0.4876], ["N", 0.3333, 0.5, 0.4876], ["N", 0.5, 0.8333, 0.4876], ["N", 0.5, 0.3333, 0.4876], ["N", 0.6667, 0.6667, 0.4876], ["N", 0.8333, 1.0, 0.4876], ["N", 0.6667, 0.1667, 0.4876], ["N", 0.8333, 0.5, 0.4876], ["N", 0.0, 0.8333, 0.4876], ["N", 1.0, 0.3333, 0.4876], ["Ga", 0.1667, 0.6667, 0.4447], ["Ga", 0.3333, 1.0, 0.4447], ["Ga", 0.1667, 0.1667, 0.4447], ["Ga", 0.3333, 0.5, 0.4447], ["Ga", 0.5, 0.8333, 0.4447], ["Ga", 0.5, 0.3333, 0.4447], ["Ga", 0.6667, 0.6667, 0.4447], ["Ga", 0.8333, 1.0, 0.4447], ["Ga", 0.6667, 0.1667, 0.4447], ["Ga", 0.8333, 0.5, 0.4447], ["Ga", 0.0, 0.8333, 0.4447], ["Ga", 1.0, 0.3333, 0.4447], ["N", 0.0, 0.5, 0.4306], ["N", 0.1667, 0.8333, 0.4306], ["N", 0.0, 0.0, 0.4306], ["N", 0.1667, 0.3333, 0.4306], ["N", 0.3333, 0.6667, 0.4306], ["N", 0.3333, 0.1667, 0.4306], ["N", 0.5, 0.5, 0.4306], ["N", 0.6667, 0.8333, 0.4306], ["N", 0.5, 0.0, 0.4306], ["N", 0.6667, 0.3333, 0.4306], ["N", 0.8333, 0.6667, 0.4306], ["N", 0.8333, 0.1667, 0.4306], ["Ga", 0.0, 0.5, 0.3877], ["Ga", 0.1667, 0.8333, 0.3877], ["Ga", 0.0, 0.0, 0.3877], ["Ga", 0.1667, 0.3333, 0.3877], ["Ga", 0.3333, 0.6667, 0.3877], ["Ga", 0.3333, 0.1667, 0.3877], ["Ga", 0.5, 0.5, 0.3877], ["Ga", 0.6667, 0.8333, 0.3877], ["Ga", 0.5, 0.0, 0.3877], ["Ga", 0.6667, 0.3333, 0.3877], ["Ga", 0.8333, 0.6667, 0.3877], ["Ga", 0.8333, 0.1667, 0.3877], ["N", 0.1667, 0.6667, 0.3736], ["N", 0.3333, 1.0, 0.3736], ["N", 0.1667, 0.1667, 0.3736], ["N", 0.3333, 0.5, 0.3736], ["N", 0.5, 0.8333, 0.3736], ["N", 0.5, 0.3333, 0.3736], ["N", 0.6667, 0.6667, 0.3736], ["N", 0.8333, 1.0, 0.3736], ["N", 0.6667, 0.1667, 0.3736], ["N", 0.8333, 0.5, 0.3736], ["N", 0.0, 0.8333, 0.3736], ["N", 1.0, 0.3333, 0.3736], ["H", 0.3333, 1.0, 0.3513], ["H", 0.1667, 0.1667, 0.3513], ["H", 0.3333, 0.5, 0.3513], ["H", 0.5, 0.8333, 0.3513], ["H", 0.6667, 0.6667, 0.3513], ["H", 0.6667, 0.1667, 0.3513], ["H", 0.8333, 0.5, 0.3513], ["H", 0.0, 0.8333, 0.3513], ["H", 1.0, 0.3333, 0.3513], ["Ga", 0.0121, 0.5027, 0.9994], ["Ga", 0.168, 0.8367, 0.0008], ["Ga", 0.009, 0.0009, 0.002], ["Ga", 0.1783, 0.3348, 0.9986], ["Ga", 0.3399, 0.6671, 0.999], ["Ga", 0.3489, 0.1707, 0.9992], ["Ga", 0.5051, 0.4971, 0.0004], ["Ga", 0.6717, 0.8292, 0.0017], ["Ga", 0.504, 0.9913, 0.0003], ["Ga", 0.6766, 0.3321, 0.9985], ["Ga", 0.8395, 0.6671, 0.0012], ["Ga", 0.8426, 0.1664, 0.001], ["N", 0.1741, 0.6707, 0.0128], ["N", 0.3396, 0.9992, 0.0142], ["N", 0.1792, 0.1695, 0.0136], ["N", 0.3381, 0.5009, 0.0136], ["N", 0.504, 0.8281, 0.0152], ["N", 0.5128, 0.3344, 0.0144], ["N", 0.6709, 0.6623, 0.0151], ["N", 0.8392, 0.9991, 0.0143], ["N", 0.6717, 0.1623, 0.0129], ["N", 0.843, 0.4997, 0.0133], ["N", 0.0037, 0.8338, 0.0158], ["N", 0.0105, 0.3353, 0.014], ["Ga", 0.168, 0.6675, 0.0565], ["Ga", 0.3341, 0.0003, 0.0568], ["Ga", 0.1691, 0.1679, 0.0567], ["Ga", 0.3338, 0.5002, 0.0566], ["Ga", 0.5, 0.8325, 0.0574], ["Ga", 0.5017, 0.3333, 0.0569], ["Ga", 0.6668, 0.6656, 0.0573], ["Ga", 0.8337, 0.9999, 0.0573], ["Ga", 0.6668, 0.1662, 0.0565], ["Ga", 0.8344, 0.4997, 0.0565], ["Ga", 0.0003, 0.8332, 0.0579], ["Ga", 0.0021, 0.3341, 0.0568], ["N", 0.0, 0.5, 0.071], ["N", 0.1667, 0.8333, 0.071], ["N", 0.0, 0.0, 0.071], ["N", 0.1667, 0.3333, 0.071], ["N", 0.3333, 0.6667, 0.071], ["N", 0.3333, 0.1667, 0.071], ["N", 0.5, 0.5, 0.071], ["N", 0.6667, 0.8333, 0.071], ["N", 0.5, 0.0, 0.071], ["N", 0.6667, 0.3333, 0.071], ["N", 0.8333, 0.6667, 0.071], ["N", 0.8333, 0.1667, 0.071], ["Ga", 0.0, 0.5, 0.114], ["Ga", 0.1667, 0.8333, 0.114], ["Ga", 0.0, 0.0, 0.114], ["Ga", 0.1667, 0.3333, 0.114], ["Ga", 0.3333, 0.6667, 0.114], ["Ga", 0.3333, 0.1667, 0.114], ["Ga", 0.5, 0.5, 0.114], ["Ga", 0.6667, 0.8333, 0.114], ["Ga", 0.5, 0.0, 0.114], ["Ga", 0.6667, 0.3333, 0.114], ["Ga", 0.8333, 0.6667, 0.114], ["Ga", 0.8333, 0.1667, 0.114], ["N", 0.1667, 0.6667, 0.128], ["N", 0.3333, 1.0, 0.128], ["N", 0.1667, 0.1667, 0.128], ["N", 0.3333, 0.5, 0.128], ["N", 0.5, 0.8333, 0.128], ["N", 0.5, 0.3333, 0.128], ["N", 0.6667, 0.6667, 0.128], ["N", 0.8333, 1.0, 0.128], ["N", 0.6667, 0.1667, 0.128], ["N", 0.8333, 0.5, 0.128], ["N", 0.0, 0.8333, 0.128], ["N", 1.0, 0.3333, 0.128], ["Ga", 0.1667, 0.6667, 0.171], ["Ga", 0.3333, 1.0, 0.171], ["Ga", 0.1667, 0.1667, 0.171], ["Ga", 0.3333, 0.5, 0.171], ["Ga", 0.5, 0.8333, 0.171], ["Ga", 0.5, 0.3333, 0.171], ["Ga", 0.6667, 0.6667, 0.171], ["Ga", 0.8333, 1.0, 0.171], ["Ga", 0.6667, 0.1667, 0.171], ["Ga", 0.8333, 0.5, 0.171], ["Ga", 0.0, 0.8333, 0.171], ["Ga", 1.0, 0.3333, 0.171], ["N", 0.0, 0.5, 0.185], ["N", 0.1667, 0.8333, 0.185], ["N", 0.0, 0.0, 0.185], ["N", 0.1667, 0.3333, 0.185], ["N", 0.3333, 0.6667, 0.185], ["N", 0.3333, 0.1667, 0.185], ["N", 0.5, 0.5, 0.185], ["N", 0.6667, 0.8333, 0.185], ["N", 0.5, 0.0, 0.185], ["N", 0.6667, 0.3333, 0.185], ["N", 0.8333, 0.6667, 0.185], ["N", 0.8333, 0.1667, 0.185], ["Ga", 0.0, 0.5, 0.2279], ["Ga", 0.1667, 0.8333, 0.2279], ["Ga", 0.0, 0.0, 0.2279], ["Ga", 0.1667, 0.3333, 0.2279], ["Ga", 0.3333, 0.6667, 0.2279], ["Ga", 0.3333, 0.1667, 0.2279], ["Ga", 0.5, 0.5, 0.2279], ["Ga", 0.6667, 0.8333, 0.2279], ["Ga", 0.5, 0.0, 0.2279], ["Ga", 0.6667, 0.3333, 0.2279], ["Ga", 0.8333, 0.6667, 0.2279], ["Ga", 0.8333, 0.1667, 0.2279], ["N", 0.1667, 0.6667, 0.242], ["N", 0.3333, 1.0, 0.242], ["N", 0.1667, 0.1667, 0.242], ["N", 0.3333, 0.5, 0.242], ["N", 0.5, 0.8333, 0.242], ["N", 0.5, 0.3333, 0.242], ["N", 0.6667, 0.6667, 0.242], ["N", 0.8333, 1.0, 0.242], ["N", 0.6667, 0.1667, 0.242], ["N", 0.8333, 0.5, 0.242], ["N", 0.0, 0.8333, 0.242], ["N", 1.0, 0.3333, 0.242], ["H", 0.3333, 1.0, 0.2644], ["H", 0.1667, 0.1667, 0.2644], ["H", 0.3333, 0.5, 0.2644], ["H", 0.5, 0.8333, 0.2644], ["H", 0.6667, 0.6667, 0.2644], ["H", 0.6667, 0.1667, 0.2644], ["H", 0.8333, 0.5, 0.2644], ["H", 0.0, 0.8333, 0.2644], ["H", 1.0, 0.3333, 0.2644], ["Sc", 0.4994, 0.1748, 0.6818], ["O", 0.6809, 0.5372, 0.9165], ["Al", 0.7014, 0.6883, 0.939], ["O", 0.3554, 0.0198, 0.7083], ["Al", 0.0225, 0.1658, 0.9464], ["Al", 0.0155, 0.8191, 0.6705], ["O", 0.647, 0.8278, 0.6539], ["O", 0.8021, 0.1412, 0.6535], ["O", 0.9279, 0.0107, 0.7539], ["O", 0.4879, 0.5225, 0.6573], ["O", 0.6705, 0.1606, 0.8107], ["O", 0.0658, 0.9016, 0.9038], ["O", 0.7983, 0.5198, 0.7063], ["Al", 0.8957, 0.9599, 0.7166], ["O", 0.513, 0.3347, 0.7058], ["O", 0.7824, 0.0244, 0.7028], ["Al", 0.5878, 0.812, 0.8745], ["O", 0.2994, 0.8971, 0.8621], ["O", 0.8908, 0.7581, 0.8356], ["Al", 0.8887, 0.486, 0.7791], ["O", 0.3447, 0.9908, 0.9124], ["Al", 0.3408, 0.9889, 0.9497], ["O", 0.5657, 0.9315, 0.8517], ["Al", 0.4108, 0.2074, 0.7918], ["O", 0.3804, 0.799, 0.8053], ["Al", 0.0895, 0.1211, 0.7773], ["O", 0.9858, 0.8033, 0.7092], ["O", 0.1777, 0.8903, 0.7572], ["Sc", 0.5504, 0.3354, 0.9299], ["O", 0.9693, 0.1173, 0.91], ["O", 0.8891, 0.3301, 0.9082], ["O", 0.4619, 0.9332, 0.961], ["Sc", 0.4919, 0.0165, 0.8842], ["O", 0.3355, 0.6515, 0.9568], ["O", 0.0256, 0.0559, 0.8575], ["O", 0.1084, 0.2449, 0.8071], ["O", 0.0282, 0.4918, 0.9576], ["O", 0.7743, 0.8784, 0.868], ["O", 0.644, 0.8006, 0.9624], ["O", 0.5207, 0.8373, 0.6979], ["O", 0.602, 0.2319, 0.895], ["O", 0.0601, 0.0964, 0.7045], ["O", 0.4935, 0.1575, 0.7621], ["Al", 0.1786, 0.5883, 0.9322], ["Al", 0.358, 0.4624, 0.9347], ["O", 0.1556, 0.7015, 0.9115], ["O", 0.7931, 0.7486, 0.7734], ["Al", 0.3089, 0.8979, 0.8236], ["O", 0.8478, 0.4706, 0.86], ["O", 0.322, 0.177, 0.6565], ["Al", 0.5545, 0.5397, 0.8913], ["O", 0.4018, 0.1639, 0.9607], ["Al", 0.1368, 0.3921, 0.7856], ["Al", 0.5056, 0.7938, 0.9406], ["Al", 0.8096, 0.662, 0.7329], ["O", 0.2212, 0.5768, 0.8438], ["Al", 0.6555, 0.1692, 0.7742], ["Al", 0.9926, 0.8562, 0.9419], ["O", 0.1609, 0.8747, 0.9608], ["Al", 0.6602, 0.9793, 0.673], ["O", 0.2581, 0.3269, 0.6956], ["Al", 0.2654, 0.4936, 0.8696], ["O", 0.0957, 0.3256, 0.8678], ["O", 0.3556, 0.0671, 0.8145], ["O", 0.8373, 0.8371, 0.9214], ["O", 0.3181, 0.3728, 0.8472], ["Al", 0.1615, 0.1599, 0.6714], ["Al", 0.319, 0.0485, 0.7455], ["Al", 0.1942, 0.8548, 0.8942], ["Al", 0.4831, 0.4859, 0.8326], ["O", 0.9498, 0.443, 0.6559], ["O", 0.9488, 0.639, 0.7551], ["Al", 0.9319, 0.95, 0.8922], ["O", 0.188, 0.7049, 0.7117], ["O", 0.8766, 0.6605, 0.6539], ["Al", 0.5812, 0.7605, 0.7251], ["Al", 0.6545, 0.5608, 0.7858], ["O", 0.5172, 0.0092, 0.6576], ["Al", 0.439, 0.4326, 0.6933], ["O", 0.5386, 0.8793, 0.9059], ["O", 0.0303, 0.978, 0.6551], ["O", 0.5054, 0.3857, 0.8017], ["O", 0.8003, 0.1796, 0.863], ["O", 0.6554, 0.511, 0.7488], ["Sc", 0.3237, 0.8301, 0.6855], ["Al", 0.7689, 0.9066, 0.7749], ["Al", 0.9542, 0.2893, 0.6678], ["O", 0.019, 0.0166, 0.9612], ["Al", 0.1112, 0.2686, 0.7183], ["O", 0.9672, 0.2911, 0.7065], ["O", 0.7671, 0.3426, 0.758], ["Al", 0.7913, 0.17, 0.7228], ["O", 0.0901, 0.2619, 0.6523], ["O", 0.4873, 0.468, 0.961], ["O", 0.8864, 0.1969, 0.9605], ["O", 0.716, 0.3358, 0.9582], ["O", 0.8518, 0.7053, 0.962], ["O", 0.7971, 0.5408, 0.8032], ["Al", 0.8694, 0.3403, 0.9457], ["Al", 0.711, 0.0608, 0.8328], ["Al", 0.8197, 0.4887, 0.6699], ["O", 0.7511, 0.7822, 0.7176], ["O", 0.6757, 0.2227, 0.7075], ["O", 0.4136, 0.3802, 0.9074], ["O", 0.0354, 0.4766, 0.7911], ["O", 0.248, 0.502, 0.9101], ["O", 0.1377, 0.7536, 0.8123], ["Al", 0.1986, 0.6314, 0.8108], ["O", 0.3444, 0.683, 0.6558], ["Al", 0.9448, 0.2307, 0.887], ["O", 0.0242, 0.9763, 0.8026], ["Al", 0.0934, 0.7557, 0.7325], ["Sc", 0.9939, 0.7891, 0.7944], ["Al", 0.7984, 0.5753, 0.8432], ["Al", 0.1429, 0.2302, 0.8447], ["Al", 0.8943, 0.9216, 0.8343], ["O", 0.5339, 0.6514, 0.9205], ["O", 0.4748, 0.6224, 0.8666], ["O", 0.7813, 0.9666, 0.812], ["O", 0.2646, 0.1582, 0.7656], ["Al", 0.6672, 0.3722, 0.7281], ["O", 0.4786, 0.5979, 0.7074], ["O", 0.1141, 0.2866, 0.7552], ["Al", 0.4906, 0.6829, 0.6716], ["O", 0.5539, 0.6279, 0.8063], ["O", 0.2893, 0.5554, 0.7855], ["O", 0.1852, 0.3209, 0.9566], ["Al", 0.7699, 0.3195, 0.879], ["O", 0.6247, 0.5175, 0.8561], ["O", 0.1698, 0.828, 0.6566], ["O", 0.6634, 0.3516, 0.6542], ["O", 0.5807, 0.7977, 0.7623], ["Al", 0.4565, 0.7034, 0.7916], ["O", 0.7314, 0.0839, 0.7562]]}, "structure_after_r2scan": {"lattice_angstrom": [[9.567, 5.524, 0.0], [-9.567, 5.524, 0.0], [0.0, 0.0, 45.575]], "sites_fractional": [["Ga", 0.9909, 0.4953, 0.6153], ["Ga", 0.1651, 0.8323, 0.6162], ["Ga", 0.9982, 0.9966, 0.6152], ["Ga", 0.1554, 0.3271, 0.6142], ["Ga", 0.3275, 0.6661, 0.6162], ["Ga", 0.3274, 0.1666, 0.6163], ["Ga", 0.4932, 0.4973, 0.6176], ["Ga", 0.6621, 0.8306, 0.6141], ["Ga", 0.4975, 0.9999, 0.6164], ["Ga", 0.661, 0.3331, 0.6147], ["Ga", 0.8328, 0.6659, 0.614], ["Ga", 0.8229, 0.1601, 0.6132], ["N", 0.1595, 0.6624, 0.6024], ["N", 0.3311, 0.0003, 0.6026], ["N", 0.162, 0.1641, 0.6009], ["N", 0.3256, 0.4965, 0.6025], ["N", 0.4952, 0.8331, 0.601], ["N", 0.4932, 0.3331, 0.6019], ["N", 0.6626, 0.6627, 0.6022], ["N", 0.8314, 0.9963, 0.6013], ["N", 0.6594, 0.1657, 0.6007], ["N", 0.8288, 0.4983, 0.6005], ["N", 0.9992, 0.8319, 0.6008], ["N", 0.9911, 0.3304, 0.6007], ["Ga", 0.1658, 0.6661, 0.5591], ["Ga", 0.3335, 0.0004, 0.5593], ["Ga", 0.1665, 0.1662, 0.5585], ["Ga", 0.3327, 0.4998, 0.5593], ["Ga", 0.4991, 0.8338, 0.5586], ["Ga", 0.4988, 0.3336, 0.5591], ["Ga", 0.6659, 0.6655, 0.5589], ["Ga", 0.8337, 0.9993, 0.5584], ["Ga", 0.6651, 0.1664, 0.5583], ["Ga", 0.833, 0.4996, 0.5582], ["Ga", 0.0004, 0.8333, 0.5584], ["Ga", 0.9991, 0.3335, 0.5582], ["N", 0.0, 0.5, 0.5446], ["N", 0.1667, 0.8333, 0.5446], ["N", 0.0, 0.0, 0.5446], ["N", 0.1667, 0.3333, 0.5446], ["N", 0.3333, 0.6667, 0.5446], ["N", 0.3333, 0.1667, 0.5446], ["N", 0.5, 0.5, 0.5446], ["N", 0.6667, 0.8333, 0.5446], ["N", 0.5, 0.0, 0.5446], ["N", 0.6667, 0.3333, 0.5446], ["N", 0.8333, 0.6667, 0.5446], ["N", 0.8333, 0.1667, 0.5446], ["Ga", 0.0, 0.5, 0.5017], ["Ga", 0.1667, 0.8333, 0.5017], ["Ga", 0.0, 0.0, 0.5017], ["Ga", 0.1667, 0.3333, 0.5017], ["Ga", 0.3333, 0.6667, 0.5017], ["Ga", 0.3333, 0.1667, 0.5017], ["Ga", 0.5, 0.5, 0.5017], ["Ga", 0.6667, 0.8333, 0.5017], ["Ga", 0.5, 0.0, 0.5017], ["Ga", 0.6667, 0.3333, 0.5017], ["Ga", 0.8333, 0.6667, 0.5017], ["Ga", 0.8333, 0.1667, 0.5017], ["N", 0.1667, 0.6667, 0.4876], ["N", 0.3333, 1.0, 0.4876], ["N", 0.1667, 0.1667, 0.4876], ["N", 0.3333, 0.5, 0.4876], ["N", 0.5, 0.8333, 0.4876], ["N", 0.5, 0.3333, 0.4876], ["N", 0.6667, 0.6667, 0.4876], ["N", 0.8333, 1.0, 0.4876], ["N", 0.6667, 0.1667, 0.4876], ["N", 0.8333, 0.5, 0.4876], ["N", 0.0, 0.8333, 0.4876], ["N", 1.0, 0.3333, 0.4876], ["Ga", 0.1667, 0.6667, 0.4447], ["Ga", 0.3333, 1.0, 0.4447], ["Ga", 0.1667, 0.1667, 0.4447], ["Ga", 0.3333, 0.5, 0.4447], ["Ga", 0.5, 0.8333, 0.4447], ["Ga", 0.5, 0.3333, 0.4447], ["Ga", 0.6667, 0.6667, 0.4447], ["Ga", 0.8333, 1.0, 0.4447], ["Ga", 0.6667, 0.1667, 0.4447], ["Ga", 0.8333, 0.5, 0.4447], ["Ga", 0.0, 0.8333, 0.4447], ["Ga", 1.0, 0.3333, 0.4447], ["N", 0.0, 0.5, 0.4306], ["N", 0.1667, 0.8333, 0.4306], ["N", 0.0, 0.0, 0.4306], ["N", 0.1667, 0.3333, 0.4306], ["N", 0.3333, 0.6667, 0.4306], ["N", 0.3333, 0.1667, 0.4306], ["N", 0.5, 0.5, 0.4306], ["N", 0.6667, 0.8333, 0.4306], ["N", 0.5, 0.0, 0.4306], ["N", 0.6667, 0.3333, 0.4306], ["N", 0.8333, 0.6667, 0.4306], ["N", 0.8333, 0.1667, 0.4306], ["Ga", 0.0, 0.5, 0.3877], ["Ga", 0.1667, 0.8333, 0.3877], ["Ga", 0.0, 0.0, 0.3877], ["Ga", 0.1667, 0.3333, 0.3877], ["Ga", 0.3333, 0.6667, 0.3877], ["Ga", 0.3333, 0.1667, 0.3877], ["Ga", 0.5, 0.5, 0.3877], ["Ga", 0.6667, 0.8333, 0.3877], ["Ga", 0.5, 0.0, 0.3877], ["Ga", 0.6667, 0.3333, 0.3877], ["Ga", 0.8333, 0.6667, 0.3877], ["Ga", 0.8333, 0.1667, 0.3877], ["N", 0.1667, 0.6667, 0.3736], ["N", 0.3333, 1.0, 0.3736], ["N", 0.1667, 0.1667, 0.3736], ["N", 0.3333, 0.5, 0.3736], ["N", 0.5, 0.8333, 0.3736], ["N", 0.5, 0.3333, 0.3736], ["N", 0.6667, 0.6667, 0.3736], ["N", 0.8333, 1.0, 0.3736], ["N", 0.6667, 0.1667, 0.3736], ["N", 0.8333, 0.5, 0.3736], ["N", 0.0, 0.8333, 0.3736], ["N", 1.0, 0.3333, 0.3736], ["H", 0.3333, 1.0, 0.3513], ["H", 0.1667, 0.1667, 0.3513], ["H", 0.3333, 0.5, 0.3513], ["H", 0.5, 0.8333, 0.3513], ["H", 0.6667, 0.6667, 0.3513], ["H", 0.6667, 0.1667, 0.3513], ["H", 0.8333, 0.5, 0.3513], ["H", 0.0, 0.8333, 0.3513], ["H", 1.0, 0.3333, 0.3513], ["Ga", 0.0102, 0.5046, 0.9994], ["Ga", 0.166, 0.8393, 0.0007], ["Ga", 0.0074, 0.0036, 0.0018], ["Ga", 0.1762, 0.3369, 0.9986], ["Ga", 0.338, 0.6695, 0.999], ["Ga", 0.3472, 0.1729, 0.9993], ["Ga", 0.5023, 0.4991, 0.0004], ["Ga", 0.6696, 0.8316, 0.0015], ["Ga", 0.5015, 0.9934, 0.0002], ["Ga", 0.6741, 0.3345, 0.9985], ["Ga", 0.8377, 0.6698, 0.0009], ["Ga", 0.8404, 0.1692, 0.001], ["N", 0.1722, 0.6728, 0.0128], ["N", 0.338, 0.0013, 0.0144], ["N", 0.1778, 0.1718, 0.0136], ["N", 0.3359, 0.5031, 0.0138], ["N", 0.5023, 0.8305, 0.0152], ["N", 0.511, 0.3368, 0.0144], ["N", 0.669, 0.6645, 0.0149], ["N", 0.8377, 0.0017, 0.0142], ["N", 0.6696, 0.1646, 0.0129], ["N", 0.8415, 0.5023, 0.0132], ["N", 0.002, 0.8363, 0.0157], ["N", 0.0089, 0.3375, 0.0141], ["Ga", 0.1676, 0.6676, 0.0564], ["Ga", 0.334, 0.0005, 0.0568], ["Ga", 0.1691, 0.1682, 0.0566], ["Ga", 0.3334, 0.5003, 0.0566], ["Ga", 0.4997, 0.8327, 0.0573], ["Ga", 0.5017, 0.3337, 0.0568], ["Ga", 0.6667, 0.6659, 0.0571], ["Ga", 0.8336, 0.0001, 0.0571], ["Ga", 0.6665, 0.1663, 0.0563], ["Ga", 0.8342, 0.5001, 0.0563], ["Ga", 0.0001, 0.8335, 0.0577], ["Ga", 0.002, 0.3344, 0.0568], ["N", 0.0, 0.5, 0.071], ["N", 0.1667, 0.8333, 0.071], ["N", 0.0, 0.0, 0.071], ["N", 0.1667, 0.3333, 0.071], ["N", 0.3333, 0.6667, 0.071], ["N", 0.3333, 0.1667, 0.071], ["N", 0.5, 0.5, 0.071], ["N", 0.6667, 0.8333, 0.071], ["N", 0.5, 0.0, 0.071], ["N", 0.6667, 0.3333, 0.071], ["N", 0.8333, 0.6667, 0.071], ["N", 0.8333, 0.1667, 0.071], ["Ga", 0.0, 0.5, 0.114], ["Ga", 0.1667, 0.8333, 0.114], ["Ga", 0.0, 0.0, 0.114], ["Ga", 0.1667, 0.3333, 0.114], ["Ga", 0.3333, 0.6667, 0.114], ["Ga", 0.3333, 0.1667, 0.114], ["Ga", 0.5, 0.5, 0.114], ["Ga", 0.6667, 0.8333, 0.114], ["Ga", 0.5, 0.0, 0.114], ["Ga", 0.6667, 0.3333, 0.114], ["Ga", 0.8333, 0.6667, 0.114], ["Ga", 0.8333, 0.1667, 0.114], ["N", 0.1667, 0.6667, 0.128], ["N", 0.3333, 1.0, 0.128], ["N", 0.1667, 0.1667, 0.128], ["N", 0.3333, 0.5, 0.128], ["N", 0.5, 0.8333, 0.128], ["N", 0.5, 0.3333, 0.128], ["N", 0.6667, 0.6667, 0.128], ["N", 0.8333, 1.0, 0.128], ["N", 0.6667, 0.1667, 0.128], ["N", 0.8333, 0.5, 0.128], ["N", 0.0, 0.8333, 0.128], ["N", 1.0, 0.3333, 0.128], ["Ga", 0.1667, 0.6667, 0.171], ["Ga", 0.3333, 1.0, 0.171], ["Ga", 0.1667, 0.1667, 0.171], ["Ga", 0.3333, 0.5, 0.171], ["Ga", 0.5, 0.8333, 0.171], ["Ga", 0.5, 0.3333, 0.171], ["Ga", 0.6667, 0.6667, 0.171], ["Ga", 0.8333, 1.0, 0.171], ["Ga", 0.6667, 0.1667, 0.171], ["Ga", 0.8333, 0.5, 0.171], ["Ga", 0.0, 0.8333, 0.171], ["Ga", 1.0, 0.3333, 0.171], ["N", 0.0, 0.5, 0.185], ["N", 0.1667, 0.8333, 0.185], ["N", 0.0, 0.0, 0.185], ["N", 0.1667, 0.3333, 0.185], ["N", 0.3333, 0.6667, 0.185], ["N", 0.3333, 0.1667, 0.185], ["N", 0.5, 0.5, 0.185], ["N", 0.6667, 0.8333, 0.185], ["N", 0.5, 0.0, 0.185], ["N", 0.6667, 0.3333, 0.185], ["N", 0.8333, 0.6667, 0.185], ["N", 0.8333, 0.1667, 0.185], ["Ga", 0.0, 0.5, 0.2279], ["Ga", 0.1667, 0.8333, 0.2279], ["Ga", 0.0, 0.0, 0.2279], ["Ga", 0.1667, 0.3333, 0.2279], ["Ga", 0.3333, 0.6667, 0.2279], ["Ga", 0.3333, 0.1667, 0.2279], ["Ga", 0.5, 0.5, 0.2279], ["Ga", 0.6667, 0.8333, 0.2279], ["Ga", 0.5, 0.0, 0.2279], ["Ga", 0.6667, 0.3333, 0.2279], ["Ga", 0.8333, 0.6667, 0.2279], ["Ga", 0.8333, 0.1667, 0.2279], ["N", 0.1667, 0.6667, 0.242], ["N", 0.3333, 1.0, 0.242], ["N", 0.1667, 0.1667, 0.242], ["N", 0.3333, 0.5, 0.242], ["N", 0.5, 0.8333, 0.242], ["N", 0.5, 0.3333, 0.242], ["N", 0.6667, 0.6667, 0.242], ["N", 0.8333, 1.0, 0.242], ["N", 0.6667, 0.1667, 0.242], ["N", 0.8333, 0.5, 0.242], ["N", 0.0, 0.8333, 0.242], ["N", 1.0, 0.3333, 0.242], ["H", 0.3333, 1.0, 0.2644], ["H", 0.1667, 0.1667, 0.2644], ["H", 0.3333, 0.5, 0.2644], ["H", 0.5, 0.8333, 0.2644], ["H", 0.6667, 0.6667, 0.2644], ["H", 0.6667, 0.1667, 0.2644], ["H", 0.8333, 0.5, 0.2644], ["H", 0.0, 0.8333, 0.2644], ["H", 1.0, 0.3333, 0.2644], ["Sc", 0.4951, 0.1822, 0.6823], ["O", 0.6746, 0.5428, 0.9164], ["Al", 0.6977, 0.6948, 0.9385], ["O", 0.351, 0.0273, 0.7085], ["Al", 0.0177, 0.1712, 0.9461], ["Al", 0.0121, 0.8245, 0.6708], ["O", 0.6428, 0.833, 0.6542], ["O", 0.7988, 0.1451, 0.6536], ["O", 0.9194, 0.0193, 0.7543], ["O", 0.4832, 0.5275, 0.6575], ["O", 0.6632, 0.1723, 0.8111], ["O", 0.0631, 0.9107, 0.9039], ["O", 0.7942, 0.5274, 0.7064], ["Al", 0.8881, 0.97, 0.7171], ["O", 0.5073, 0.3417, 0.7062], ["O", 0.7741, 0.0319, 0.7034], ["Al", 0.5815, 0.82, 0.8738], ["O", 0.294, 0.9056, 0.8621], ["O", 0.884, 0.7668, 0.8359], ["Al", 0.8828, 0.4961, 0.7796], ["O", 0.3416, 0.9995, 0.9124], ["Al", 0.3371, 0.993, 0.9495], ["O", 0.5598, 0.9402, 0.8514], ["Al", 0.4022, 0.2166, 0.7918], ["O", 0.3733, 0.8083, 0.8053], ["Al", 0.0814, 0.1297, 0.7775], ["O", 0.9837, 0.8089, 0.7093], ["O", 0.1736, 0.8997, 0.7575], ["Sc", 0.5443, 0.3398, 0.9293], ["O", 0.9631, 0.1238, 0.91], ["O", 0.8832, 0.3358, 0.9079], ["O", 0.4569, 0.9356, 0.9611], ["Sc", 0.4869, 0.0248, 0.8836], ["O", 0.3307, 0.6547, 0.957], ["O", 0.0195, 0.0644, 0.8576], ["O", 0.1011, 0.2535, 0.8073], ["O", 0.0243, 0.4962, 0.9576], ["O", 0.7679, 0.8868, 0.8681], ["O", 0.6388, 0.8043, 0.9624], ["O", 0.5157, 0.8426, 0.6981], ["O", 0.5981, 0.2399, 0.8949], ["O", 0.0528, 0.1036, 0.7047], ["O", 0.4861, 0.1677, 0.7622], ["Al", 0.1741, 0.5939, 0.9322], ["Al", 0.3535, 0.4687, 0.9346], ["O", 0.1545, 0.7118, 0.9124], ["O", 0.787, 0.7564, 0.774], ["Al", 0.3012, 0.9071, 0.8234], ["O", 0.8431, 0.4813, 0.8604], ["O", 0.3174, 0.1832, 0.6568], ["Al", 0.5479, 0.5461, 0.891], ["O", 0.3995, 0.1677, 0.9609], ["Al", 0.1285, 0.4006, 0.7857], ["Al", 0.5008, 0.798, 0.9401], ["Al", 0.8061, 0.6705, 0.7329], ["O", 0.2149, 0.5864, 0.8444], ["Al", 0.6483, 0.1811, 0.7745], ["Al", 0.9884, 0.8626, 0.9415], ["O", 0.1574, 0.8816, 0.9612], ["Al", 0.6551, 0.9843, 0.6732], ["O", 0.2534, 0.3328, 0.6961], ["Al", 0.2587, 0.5011, 0.8695], ["O", 0.0895, 0.3332, 0.8681], ["O", 0.3467, 0.0765, 0.8147], ["O", 0.8332, 0.8433, 0.9212], ["O", 0.3118, 0.3806, 0.8474], ["Al", 0.1569, 0.1658, 0.672], ["Al", 0.3129, 0.0579, 0.7456], ["Al", 0.1909, 0.8631, 0.8943], ["Al", 0.4758, 0.4938, 0.8323], ["O", 0.9448, 0.4471, 0.656], ["O", 0.9439, 0.6483, 0.7555], ["Al", 0.927, 0.9572, 0.892], ["O", 0.1868, 0.7131, 0.713], ["O", 0.8735, 0.6658, 0.6542], ["Al", 0.5769, 0.7669, 0.7253], ["Al", 0.6473, 0.5696, 0.7857], ["O", 0.5137, 0.0151, 0.6579], ["Al", 0.4339, 0.4392, 0.6934], ["O", 0.5319, 0.8845, 0.9057], ["O", 0.0273, 0.9833, 0.6554], ["O", 0.4988, 0.3948, 0.8016], ["O", 0.7937, 0.1873, 0.8628], ["O", 0.6503, 0.5215, 0.7487], ["Sc", 0.3197, 0.8365, 0.6861], ["Al", 0.763, 0.912, 0.7756], ["Al", 0.9499, 0.2939, 0.6679], ["O", 0.014, 0.0222, 0.9612], ["Al", 0.1061, 0.2766, 0.7185], ["O", 0.9612, 0.2974, 0.7066], ["O", 0.7594, 0.3544, 0.7586], ["Al", 0.7848, 0.179, 0.723], ["O", 0.0865, 0.2676, 0.6525], ["O", 0.4796, 0.4692, 0.9612], ["O", 0.882, 0.2028, 0.9606], ["O", 0.7116, 0.3413, 0.9583], ["O", 0.8479, 0.7116, 0.9619], ["O", 0.7896, 0.5491, 0.8035], ["Al", 0.8644, 0.3457, 0.9454], ["Al", 0.7037, 0.0704, 0.8324], ["Al", 0.8154, 0.4941, 0.6702], ["O", 0.748, 0.7911, 0.7178], ["O", 0.6714, 0.2333, 0.7077], ["O", 0.4079, 0.3862, 0.9073], ["O", 0.0267, 0.4838, 0.792], ["O", 0.2424, 0.5075, 0.9102], ["O", 0.1296, 0.7614, 0.8127], ["Al", 0.1917, 0.6401, 0.8112], ["O", 0.3405, 0.6881, 0.656], ["Al", 0.9379, 0.2359, 0.8866], ["O", 0.0153, 0.9848, 0.8027], ["Al", 0.0903, 0.7639, 0.7332], ["Sc", 0.9866, 0.7978, 0.7947], ["Al", 0.7916, 0.5836, 0.8432], ["Al", 0.1366, 0.2384, 0.8447], ["Al", 0.887, 0.9303, 0.8344], ["O", 0.5275, 0.6553, 0.921], ["O", 0.4685, 0.6302, 0.8669], ["O", 0.7736, 0.9752, 0.8122], ["O", 0.2561, 0.1663, 0.7656], ["Al", 0.6619, 0.3826, 0.7284], ["O", 0.4747, 0.6043, 0.7076], ["O", 0.1056, 0.2943, 0.7553], ["Al", 0.4867, 0.6886, 0.6719], ["O", 0.5461, 0.6368, 0.8062], ["O", 0.2812, 0.5638, 0.7858], ["O", 0.1799, 0.3255, 0.9568], ["Al", 0.7654, 0.3281, 0.8786], ["O", 0.6177, 0.5252, 0.8559], ["O", 0.1662, 0.8332, 0.6569], ["O", 0.6598, 0.3579, 0.6544], ["O", 0.5757, 0.8063, 0.7624], ["Al", 0.4484, 0.7122, 0.7913], ["O", 0.7241, 0.0967, 0.7565]]}, "definitions": "The barrier for holes is the channel's valence edge less the insulator's, and that for electrons is the insulator's conduction edge less the channel's. By our own rule, the glass's valence edge passes over one filled level for every 20 anions, which in oxides usually puts it 0.2 to 0.7 eV under the highest, and with nitrogen can put it further. Its conduction edge passes over up to as many empty levels that are spread over fewer than ten atoms.", "run_times": ["r²SCAN and HSE06 on the channel's crystal (4 atoms): 11 s on 16 vCPUs (Intel Xeon).", "melt, quench and vibrations of the glass with PET-MAD, 6 runs (125 atoms): 1,288 to 2,532 s each on 4 vCPUs (AMD EPYC, Intel Xeon).", "r²SCAN relaxation of the glass in the DFT code, 6 runs (125 atoms): 91 to 264 s each on 16 vCPUs (AMD EPYC).", "levels of the glass in the DFT code, once with HSE06 and twice with dielectric-dependent PBE0, 6 runs (125 atoms): 146 to 462 s each on 16 vCPUs (AMD EPYC, Intel Xeon).", "melt and quench of the insulator on the channel with PET-MAD, 10 runs (302 atoms): 1,386 to 2,720 s each on 16 vCPUs (AMD EPYC).", "r²SCAN relaxation of the stack in the DFT code, 10 runs (392 atoms): 270 to 1,560 s each on 16 vCPUs (AMD EPYC, Intel Xeon)."]}